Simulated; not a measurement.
{"formula": "BaZnO2", "space_group": "Pnma", "property": "lattice thermal conductivity", "of": {"temperature_K": 300}, "method": {"name": "the phonons' Boltzmann equation with three-phonon, four-phonon and isotope scattering, and wave-like tunnelling between branches, on forces from r²SCAN", "program": "The DFT code, phono3py 4.13 and FourPhonon 1.3, with our own scripts for the force constants", "known_error": "In our test of r²SCAN near 300 K on 44 crystals that are bonded in three dimensions, it lay typically 13% above single crystals' measured values and 50% above polycrystals', and one in ten was off by a factor of 2."}, "notes": ["The crystal is taken as perfectly ordered, and any mixing of its elements on one kind of site, as in a solid solution, would usually lower the conductivity, and greatly if their masses differ widely.", "The conductivity is a mean over directions, for the perfect lattice as it is at 0 K, whether or not that survives to this temperature.", "The force constants were fitted to the forces in 86 randomly displaced supercells, with Born charges found by perturbation theory with r²SCAN.", "The strongest bonds set the cubic forces' share, which says little of a loosely held atom.", "The carriers' medians are weighted by the heat that each mode carries, and that of the free path needn't be the product of the other two. These medians follow whichever modes still carry the heat, so more scattering can raise them.", "Branches are counted from the lowest at each wavevector.", "The phonons' mesh has 405 wavevectors, and a listed mode's share of the heat is that of all its equivalent wavevectors together. The modes nearest Γ also stand for the longer waves that the mesh misses, so their shares, and those of the lowest frequencies, depend on the mesh.", "Tunnelling between branches is in the conductivity, and is left out of the shares of the heat and of the medians.", "Wavevectors q are in the reciprocal axes of the conventional cell.", "The remaining notes are on the crystal's structure and ground state.", "The gap in r²SCAN is typically 20 to 30% too narrow, by our tests."], "caution": "The crystal's structure or ground state is in some doubt; see the notes after the results.", "structure": {"cell": {"a": 6.021, "b": 3.486, "c": 12.434}, "sites": [["Ba", "4c", 0.0722, 0.25, 0.1576], ["Zn", "4c", 0.3946, 0.25, 0.9286], ["O", "4c", 0.2012, 0.25, 0.5129], ["O", "4c", 0.2497, 0.25, 0.7954]], "relaxed_in": "r²SCAN", "starting_structure": "a calculated one from the Alexandria database"}, "values": {"conductivity_W_per_m_K": 3.9, "conductivity_by_axis_W_per_m_K": {"a": 3.3, "b": 5.2, "c": 3.2}, "isotopically_pure_conductivity_W_per_m_K": 3.9, "conductivity_in_100_nm_grains_W_per_m_K": 2.9, "conductivity_by_axis_within_one_100_nm_grain_W_per_m_K": {"a": 2.3, "b": 4.0, "c": 2.2}, "frequency_below_which_heat_is_carried_in_100_nm_grains_cm-1": {"50%": 65, "90%": 136}, "percent_of_heat_by_the_lowest_three_branches_in_100_nm_grains": 39, "lattice_thermal_diffusivity_mm2_per_s": 1.8, "isochoric_heat_capacity_MJ_per_m3_K": 2.21, "heat_carriers": {"median_free_path_nm": 27, "median_speed_km_per_s": 2.1, "median_lifetime_ps": 11, "percent_of_heat_capacity_that_carries_half_the_heat": 1.2}, "frequency_below_which_heat_is_carried_cm-1": {"50%": 50, "90%": 117}, "percent_of_heat_by_frequency_cm-1": {"0 to 40": 34, "40 to 60": 24, "60 to 80": 12, "80 to 100": 12, "100 to 120": 8, "120 to 140": 3, "140 to 160": 2, "over 160": 5}, "percent_of_heat_by_branch": {"1": 17, "2": 19, "3": 14, "4": 6, "5": 11, "6": 2, "7 to 48": 31}, "modes_that_carry_the_most_heat": [{"branch": 3, "at": "q = (0, 1/15, 0)", "equivalent_wavevectors": 2, "frequency_cm-1": 33, "speed_km_per_s": 5.0, "lifetime_ps": 40, "percent_of_heat": 3.5}, {"branch": 3, "at": "q = (1/9, 0, 0)", "equivalent_wavevectors": 2, "frequency_cm-1": 26, "speed_km_per_s": 4.1, "lifetime_ps": 44, "percent_of_heat": 2.5}, {"branch": 5, "at": "q = (1/9, 1/15, 1/3)", "equivalent_wavevectors": 8, "frequency_cm-1": 55, "speed_km_per_s": 3.9, "lifetime_ps": 11, "percent_of_heat": 2.3}, {"branch": 5, "at": "q = (1/9, 0, 1/3)", "equivalent_wavevectors": 4, "frequency_cm-1": 48, "speed_km_per_s": 3.9, "lifetime_ps": 18, "percent_of_heat": 2.3}, {"branch": 5, "at": "q = (0, 1/15, 1/3)", "equivalent_wavevectors": 4, "frequency_cm-1": 49, "speed_km_per_s": 4.2, "lifetime_ps": 15, "percent_of_heat": 2.2}, {"branch": 2, "at": "q = (1/9, 1/15, 1/3)", "equivalent_wavevectors": 8, "frequency_cm-1": 32, "speed_km_per_s": 2.5, "lifetime_ps": 26, "percent_of_heat": 2.1}, {"branch": 3, "at": "q = (1/9, 1/15, 0)", "equivalent_wavevectors": 4, "frequency_cm-1": 41, "speed_km_per_s": 4.5, "lifetime_ps": 17, "percent_of_heat": 2.1}, {"branch": 1, "at": "q = (1/9, 0, 1/3)", "equivalent_wavevectors": 4, "frequency_cm-1": 23, "speed_km_per_s": 2.0, "lifetime_ps": 62, "percent_of_heat": 2.1}], "heat_capacity_weighted_anharmonic_linewidth_percent_of_frequency": 3.8, "cubic_forces_at_classical_thermal_displacements_percent_of_harmonic": 22, "four_phonon_percent_of_heat_carrying_phonons_scattering": 8, "tunnelling_percent_of_conductivity": 8}, "ground_state": {"method": "r²SCAN", "program": "dft", "energy_above_hull_meV_per_atom": 42, "magnetic_order": "none"}, "notes_on_the_results": {"notes": ["The conductivity would be 8% higher without four-phonon scattering, and 2% lower in the relaxation-time approximation.", "Our own correction for the longest sound waves, which phono3py's mesh samples poorly, gives 12% of the conductivity.", "The grains' walls are taken to scatter every phonon. The conductivity in grains includes 0.30 W/(m K) of tunnelling, which was calculated again with the walls' scattering added to the modes' widths. The values by axis within one grain include tunnelling.", "Tunnelling isn't calculated again for the mean values without four-phonon scattering and with one isotope of each element, but is held at 0.30 W/(m K).", "By the fitted force constants, the lowest optical mode at Γ is 50 cm⁻¹, moving the atoms mostly along a, with 78% of its kinetic energy on Ba and 14% on Zn; and the lowest mode of the waves that double the cell, at q = (0, 0, 1/2), is 31 cm⁻¹, moving the atoms mostly along b, with 62% of its kinetic energy on Ba, 26% on Zn and 12% on O. Under 40 cm⁻¹ the fit can be off by tens of cm⁻¹, and can hide a weak instability. A mode can be low because its atoms are heavy, so these shares needn't show which atom is held most loosely.", "A separate calculation of its harmonic spectrum, by frozen waves, found no imaginary mode at its own wavevectors.", "The remaining notes are on the crystal's structure and ground state.", "The crystal lies 42 meV per atom above another structure of this formula, a measured one (COD 1540010) in space group P3_121."]}, "run_times": {"this_property": ["Drawing of randomly displaced supercells: 1 s on 4 vCPUs (AMD EPYC).", "r²SCAN single point, 56 runs: from 11 s (48 atoms, 4 k-points) to 24 s (80 atoms, 2 k-points) on 4 vCPUs (AMD EPYC), summing to 17 min.", "r²SCAN single point, 34 runs: from 7 s (64 atoms, 4 k-points) to 25 s (80 atoms, 4 k-points) on 16 vCPUs, summing to 6.3 min.", "r²SCAN DFPT permittivity and Born charges with their ground state (16 atoms, 64 k-points, further k-points of its own for the field's response): 20 s on 16 vCPUs (AMD EPYC).", "phono3py and FourPhonon, phonon Boltzmann transport with three-phonon scattering and randomly sampled four-phonon processes, after a fit of force constants to given forces (16 atoms, 405 three-phonon q-points): 2.9 min on 16 vCPUs (AMD EPYC).", "Together these used 3.7 vCPU-hours."]}}